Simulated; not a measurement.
{"formula": "BaYMn2O5", "space_group": "P4/nmm", "property": "optical response and colour of a metal", "method": {"name": "r²SCAN+U (U = 1.7 eV on Mn)", "program": "dft", "known_error": "In our tests on 21 metals, its reflectance near 633 nm missed the measured one by 4 percentage points in the median, but by 19 to 28 in copper, TiN and AuAl₂, and in an earlier test by 38 in VN."}, "notes": ["The spectrum is that of independent particles, without local fields or spin–orbit coupling. The free electrons' damping isn't calculated, but taken as 0.1 eV. The transitions between bands are smeared by 0.1 eV, and their lifetimes, which would smooth peaks and dips, are left out.", "A reflectance is a flat surface's at normal incidence, and the colour is that of its mirror reflection in daylight. They and ε are means over polarisations. The film is free-standing and has that mean ε, and the sunlight is AM1.5G. The sphere is far smaller than the wavelength, and a value for a range is a mean over photon energy. The dip is the lowest clear local minimum from 390 to 750 nm, and its place is only rough.", "These are the figures of the magnetic order that is given, and can change much with that order. The plasma energy and colour can be far off if the moments are false.", "The remaining notes are on the crystal's structure and ground state.", "r²SCAN+U can choose the wrong magnetic order, or give one to a crystal that really has none."], "caution": "Some of these results are doubtful; see the notes after them.", "structure": {"origin_choice": 2, "cell": {"a": 5.564, "c": 7.611}, "sites": [["Ba", "2a", 0.75, 0.25, 0], ["Y", "2b", 0.75, 0.25, 0.5], ["Mn", "2c", 0.25, 0.25, 0.2604], ["Mn", "2c", 0.25, 0.25, 0.7253], ["O", "2c", 0.25, 0.25, 0.9952], ["O", "8j", 0.0063, 0.0063, 0.6841]], "relaxed_in": "r²SCAN+U (U = 1.7 eV on Mn)", "starting_structure": "a measured one from the Crystallography Open Database"}, "values": {"unscreened_plasma_energy_of_free_electrons_eV": null, "polarisation_of_plasmon_and_onset": "none, as they are those of the mean ε", "lowest_plasmon_eV": null, "interband_onset_eV": 0.77, "reflectance_percent": {"450 nm": 13, "550 nm": 12, "633 nm": 10, "650 nm": 10}, "permittivity_at_633_nm": {"ε1": 3.7, "ε2": 0.57}, "dip_in_reflectance": {"wavelength_nm": 700, "reflectance_percent": 9}, "interband_ε2": {"0.5 eV": 0.0, "0.75 eV": 0.48, "1 eV": 15, "1.25 eV": 3.7, "1.5 eV": 1.4, "2 eV": 0.6, "3 eV": 0.55, "5 eV": 2.0}, "colour_CIELAB": {"L*": 41, "a*": -2, "b*": -3, "C*": 3}, "sunlight_absorbed_by_an_opaque_piece_percent": 80, "daylight_through_a_10_nm_film_percent": 89, "width_of_hyperbolic_range_eV": 0.01, "absorption_of_a_small_sphere_in_water_um2_per_um3": {"400 to 700 nm": 3.4, "700 to 1350 nm": 10}, "mean_interband_ε2_from_800_to_2500_nm": 4.5}, "ground_state": {"method": "r²SCAN+U", "program": "dft", "energy_above_hull_meV_per_atom": 0, "magnetic_order": "antiferromagnetic", "kind_of_order_is_decided_in_this_method": false}, "notes_on_the_results": {"notes": ["In this method it is a semimetal, whose few free carriers depend on how the Fermi level is smeared. Their plasma energy comes out about 1.0 eV (1.2 across c and 0.1 along c), which is too rough to count as a value, and the plasmon gets none either.", "Up to 8 eV, the mean ε₂ of the transitions between bands has local peaks of 15 at 1.0 eV, 0.84 at 2.3 eV, 3.1 at 3.8 eV and 4.1 at 6.4 eV. It first reaches 1 at 0.77 eV.", "At 633 nm, depending on the polarisation, it reflects 8% across c and 15% along c, a contrast of 7 points.", "Between 0.5 and 5 eV, a small sphere of it in water absorbs with its most prominent peak at 1.35 eV, where its cross-section for each volume is 20 μm² per μm³ and ε is −1.5 + 3.6i for the polarisation that absorbs most. The sphere's plasmon needs ε₁ near −3.5 and a small ε₂.", "From 1.03 eV to 1.47 eV, ε₁ is negative for one polarisation and positive for another, and that is the widest of several such stretches. But to count as hyperbolic it has to be larger in size than ε₂ in both, and no such range is 0.05 eV wide. Within that stretch it comes nearest at 1.24 eV, where ε is −3.0 + 5.9i across c and 5.0 + 0.02i along c.", "The remaining notes are on the crystal's structure and ground state.", "The Mn ions lie on a symmetry axis and, by a rough count from the net moment, may have their d level partly filled, and no run started from a Jahn–Teller distortion that alternates from ion to ion. So r²SCAN+U could have missed a gap that needs such a distortion, or an order of the orbitals or charges.", "The crystal comes out as a metal with its U, which suits insulators: a U favours moments, and an order of charges or orbitals that would open a gap can be missed."]}, "run_times": {"this_property": ["r²SCAN+U single point with independent-particle optics (18 atoms, 392 k-points, 114 empty bands, spin-polarised): 53 min on 16 vCPUs (AMD EPYC)."]}}